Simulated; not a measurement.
{"formula": "GaAlSb2", "space_group": "P-4m2", "property": "a dopant's or impurity's charge states, levels and formation energy", "of": {"defect": "V on Al's site"}, "series": ["Guests on Al's site in GaAlSb2 (P-4m2)", "V on Al's site in different crystals"], "results": {"r²SCAN+rVV10": {"method": {"name": "r²SCAN+rVV10 supercell at one k-point, searched from several starting structures in PBEsol, corrected for its size, and set against HSE06's band edges, with the energies of the states that are stable or nearly so from a larger supercell of 96 atoms at four k-points", "program": "VASP 6.6.1 for the supercells and the alignment of the band edges, and our DFT code for the host's permittivities, gap in HSE06 and competing phases, with our own scripts for the search, the relaxations and the size correction", "known_error": "As it's run here, against 45 measured levels of 3d metals on a site (19 in Si or Ge), this method was 0.21 eV off on average, or 17% of the gap (101% at worst), and mostly too high, where guessing mid-gap is 24% off. Any that it didn't find in the gap (8) count as at its edge. That missed our pass mark, since it often mistook the change from one guest to another. As it's run here, 30 levels of 3d metals were 0.19 eV from measured ones on average, or 22% of their mean depth, and mostly too high. Any that it didn't find in the gap (1) count as at its edge. The tests of the method as it's run here weren't blind: the calculation, and our rules for which values count, were refined after results on those cases had been seen, though nothing was fitted to them. With earlier builds and no larger supercell, a blind test passed our mark on 28 levels of Ti to Cu, nearly all in tetrahedral semiconductors, whose depths were 0.18 eV from measured ones on average (21% of the mean depth), though both in gaps of over 3.5 eV were 0.8 eV too high. Formation energies were checked only for 8 interstitial 3d metals in Si, and were 0.43 eV (16%) from measured ones on average, and mostly too low.", "formation_energies": "They are VASP's, all shifted by under 0.01 eV, which is our DFT code's difference from it on single points at a charge of 0, each with its own elements. That is because VASP's PAW files here are lighter."}, "values": {"host_band_gap_in_HSE06_eV": 1.09, "stable_charges": [0, -1], "further_charges_may_be_stable": true, "transition_levels": [{"charges": "0/-1", "above_valence_band_eV": 0.98, "below_conduction_band_eV": 0.11}], "formation_energy_with_fermi_level_at_valence_band_top_eV": {"0": 1.36, "-1": 2.34, "-2": 4.04}, "formation_energy_with_fermi_level_in_mid_gap_eV": 1.36, "growth_for_these_energies": {"favours_the_defect": "most", "chemical_potentials_from_elements_at_0_K_eV": {"V": -0.42, "Al": -0.34}, "in_equilibrium_with": ["solid GaSb from the Materials Project", "solid AlSb from the Materials Project", "solid V₃Sb₄ from Alexandria", "solid V₂Ga₅ from the Materials Project"]}, "unpaired_electrons": {"0": 2, "-1": 3}}, "bader_charges": {"method": "Bader's partition of r²SCAN+rVV10's density in our DFT code, on VASP's structures and spins, in units of e. They are usually much smaller than formal charges.", "by_the_cell's_charge": {"0": {"guest": 1.03, "atom_that_it_replaces": 1.84, "nearest_neighbours": [{"element": "Sb", "count": 4, "mean_charge": -0.92, "in_the_perfect_crystal": -1.12}]}, "−1": {"guest": 0.95, "atom_that_it_replaces": 1.84, "nearest_neighbours": [{"element": "Sb", "count": 4, "mean_charge": -0.95, "in_the_perfect_crystal": -1.12}]}}}, "second_code": {"method": "Our DFT code repeated the stable states in r²SCAN+rVV10 as single points on VASP's structures and spins, with its own PAW files and its own energies of the elements. It then searched each for a lower electronic state, with the spin free and the atoms held. The structures, the band edges, any change in a larger supercell and any hydrogen-like estimate are taken from the first calculation, so those aren't checked.", "levels_above_valence_band": {"(0/−1)": {"VASP_eV": 0.98, "dft_eV": 0.98, "difference_as_percent_of_the_gap": 0.0}}, "formation_energy_from_the_elements_in_mid_gap": {"VASP_eV": 1.28, "dft_eV": 1.28, "difference_as_percent": -0.2}, "search_by_charge": {"0": "It found no state more than 0.05 eV lower.", "−1": "It found no state more than 0.05 eV lower."}}}, "HSE06": {"method": {"name": "HSE06 supercell at one k-point, with the atoms relaxed from where r²SCAN+rVV10 left them after a search in PBEsol, and corrected for its size, with r²SCAN+rVV10's changes of energy in a larger supercell of 96 atoms at four k-points", "program": "Our DFT code, after the semilocal runs in VASP 6.6.1, with our own scripts for the search, the relaxations and the size correction", "known_error": "As it's run here, against 45 measured levels of 3d metals on a site (19 in Si or Ge), this method was 0.18 eV off on average, or 16% of the gap (101% at worst), where guessing mid-gap is 24% off. Any that it didn't find in the gap (7) count as at its edge. That missed our pass mark, since it often mistook the change from one guest to another. As it's run here, 30 levels of 3d metals were 0.18 eV from measured ones on average, or 21% of their mean depth. Any that it didn't find in the gap (5) count as at its edge. The tests of the method as it's run here weren't blind: the calculation, and our rules for which values count, were refined after results on those cases had been seen, though nothing was fitted to them."}, "values": {"host_band_gap_eV": 1.09, "stable_charges": [0, -1], "transition_levels": [{"charges": "0/-1", "above_valence_band_eV": 0.74, "below_conduction_band_eV": 0.35}], "capture_of_a_carrier": {"check_of_the_relaxation_energy": {"method": "r²SCAN+rVV10 in VASP, on its own structures, corrected for each cell's size", "in_the_first_supercell_at_one_k_point_eV": 0.13, "in_96_atoms_with_four_k_points_eV": 0.13}, "charge_before": -1, "captures": "hole", "zero_phonon_line_eV": 0.74, "relaxation_energy_eV": 0.15, "mean_phonon_energy_meV": 18, "huang_rhys_factor": 8.3, "classical_barrier_to_nonradiative_capture_eV": 0.59, "emission_peak_if_radiative_eV": 0.59, "emission_width_at_300_K_eV": 0.21}}}, "DD-RSH-CAM": {"method": {"name": "DD-RSH-CAM supercell at one k-point, with the atoms relaxed from where r²SCAN+rVV10 left them after a search in PBEsol, and corrected for its size, with r²SCAN+rVV10's changes of energy in a larger supercell of 96 atoms at four k-points", "program": "Our DFT code, after the semilocal runs in VASP 6.6.1, with our own scripts for the search, the relaxations and the size correction", "known_error": "As it's run here, against 42 measured levels of 3d metals on a site (19 in Si or Ge), this method was 0.23 eV off on average, or 19% of the gap (89% at worst), where guessing mid-gap is 24% off. Any that it didn't find in the gap (7) count as at its edge. That missed our pass mark, since it often mistook the change from one guest to another. It gave no value for 3 more. As it's run here, 27 levels of 3d metals were 0.44 eV from measured ones on average, or 51% of their mean depth. We count that as a miss. Any that it didn't find in the gap (7) count as at its edge. It gave no value for 3 more, which may be the harder ones. The tests of the method as it's run here weren't blind: the calculation, and our rules for which values count, were refined after results on those cases had been seen, though nothing was fitted to them."}, "values": {"host_band_gap_eV": 1.16, "stable_charges": [0, -1], "transition_levels": [{"charges": "0/-1", "above_valence_band_eV": 0.51, "below_conduction_band_eV": 0.65}], "capture_of_a_carrier": {"charge_before": 0, "captures": "electron", "zero_phonon_line_eV": 0.65, "relaxation_energy_eV": 0.16, "mean_phonon_energy_meV": 19, "huang_rhys_factor": 8.6, "classical_barrier_to_nonradiative_capture_eV": 0.37, "emission_peak_if_radiative_eV": 0.49, "emission_width_at_300_K_eV": 0.22}}}}, "agreement": "The functionals r²SCAN+rVV10, HSE06 and DD-RSH-CAM agree that this defect can turn negative (an acceptor level), and that it is stable at a charge of 0 and −1. A level counts here however deep it is, and needn't dope the crystal. Further charges may be stable in r²SCAN+rVV10. The one level that can be compared is (0/−1): r²SCAN+rVV10, HSE06 and DD-RSH-CAM put it 90%, 68% and 44% of the way up their gaps, and differ by 46% of the gap. These results aren't independent: the hybrids start from r²SCAN+rVV10's structures and spins, or from each other's, and try no other charge, and r²SCAN+rVV10 takes HSE06's band edges.", "formation_energy_from_the_elements_in_mid_gap": {"about": "The guest comes from its element at 0 K, and any atom that it replaces returns to its own, so no compound limits their chemical potentials. The Fermi level is in the middle of HSE06's gap, and each method has its own lowest charge there. The elements have r²SCAN's structures and magnetic orders in each method, but for weak moments and moves worth under 0.05 eV, and any change that r²SCAN found in a larger supercell is added in each. Unless it's noted otherwise, the r²SCAN and rev-vdW-DF2 values are VASP's, shifted by our DFT code's difference from it on single points in r²SCAN. The HSE06 value comes from the same code and supercells as its levels, with no dispersion forces. The rev-vdW-DF2 value comes from single points in VASP on r²SCAN's structures and spins, at each charge within 0.5 eV of the lowest in r²SCAN. HSE06's and rev-vdW-DF2's formation energies haven't been checked against measurements. HSE06's value rests on elemental V, and a hybrid is poorly suited to a metal with partly filled d bands.", "r²SCAN+rVV10": {"program": "VASP, shifted towards our DFT code", "charge": 0, "energy_eV": 1.28}, "HSE06": {"program": "our DFT code", "charge": 0, "energy_eV": 0.79, "by_charge_with_fermi_level_at_valence_band_top_eV": {"0": 0.79, "−1": 1.53}}, "rev-vdW-DF2": {"program": "VASP, shifted towards our DFT code", "charge": 0, "energy_eV": 1.75}, "agreement": {"on_the_sign": "they agree", "spread_eV": 0.96, "spread_as_percent_of_the_mean_size": 75}}, "explaining_quantities": {"about": "These are for the first supercell, and the charges that came out stable, except those whose energy is only an estimate. Each functional relaxes from the last one's structure, and stops once it's predicted to gain under 8 meV more (16 in r²SCAN, after its first step), so distances may be a few hundredths of an Å off its own minimum, or still the last one's. One k-point can split bonds that should be equal, by as much as 6% for a soft centre in a narrow gap, and so a splitting of that size doesn't show a real distortion. A guest's move off its site may be false too. Orbitals are Kohn–Sham ones at the supercell's one k-point, which misses the band edges, and count from that functional's own valence-band top with no correction for the cell's charge, so they aren't transition levels. The nearest atoms needn't all be bonded.", "host_band_edges_on_r²SCAN+rVV10's_structure_with_the_mean_potentials_aligned": {"r²SCAN+rVV10": {"valence_band_top_eV": 0.0, "conduction_band_bottom_eV": 0.73}, "HSE06": {"valence_band_top_eV": -0.23, "conduction_band_bottom_eV": 0.86}}, "host_static_permittivity_in_r²SCAN_principal_values": [13.6, 13.6, 13.6], "r²SCAN+rVV10": {"moments_and_shares": "within VASP's atomic spheres", "nearest_atoms_of_the_replaced_atom_Å": {"Sb": [2.66, 2.66, 2.66, 2.66]}, "by_charge": {"0": {"nearest_atoms_Å": {"Sb": [2.67, 2.67, 2.67, 2.67]}, "guest_off_its_site_Å": 0.04, "largest_move_of_a_host_atom_Å": 0.03, "the_cell's_moment_μB": 2, "moment_on_the_guest_μB": 2.13, "highest_filled_orbital": {"eV": -0.21, "percent_on_the_guest": 7}, "lowest_empty_orbital": {"eV": 0.84, "percent_on_the_guest": 68}}, "-1": {"nearest_atoms_Å": {"Sb": [2.67, 2.67, 2.68, 2.68]}, "guest_off_its_site_Å": 0.15, "largest_move_of_a_host_atom_Å": 0.13, "the_cell's_moment_μB": 3, "moment_on_the_guest_μB": 2.45, "highest_filled_orbital": {"eV": 0.52, "percent_on_the_guest": 68}, "lowest_empty_orbital": {"eV": 1.26, "percent_on_the_guest": 66}}}}, "HSE06": {"moments_and_shares": "Hirshfeld's and Voronoi's, in our DFT code", "nearest_atoms_of_the_replaced_atom_Å": {"Sb": [2.65, 2.65, 2.66, 2.66]}, "by_charge": {"0": {"nearest_atoms_Å": {"Sb": [2.67, 2.68, 2.68, 2.68]}, "guest_off_its_site_Å": 0.04, "largest_move_of_a_host_atom_Å": 0.05, "the_cell's_moment_μB": 2, "moment_on_the_guest_μB": 2.27, "highest_filled_orbital": {"eV": -0.24, "percent_on_the_guest": 4}, "lowest_empty_orbital": {"eV": 1.24, "percent_on_the_guest": 46}}, "-1": {"nearest_atoms_Å": {"Sb": [2.7, 2.7, 2.7, 2.71]}, "guest_off_its_site_Å": 0.15, "largest_move_of_a_host_atom_Å": 0.15, "the_cell's_moment_μB": 3, "moment_on_the_guest_μB": 2.71, "highest_filled_orbital": {"eV": 0.14, "percent_on_the_guest": 40}, "lowest_empty_orbital": {"eV": 1.81, "percent_on_the_guest": 18}}}}, "DD-RSH-CAM": {"moments_and_shares": "Hirshfeld's and Voronoi's, in our DFT code", "nearest_atoms_of_the_replaced_atom_Å": {"Sb": [2.65, 2.65, 2.65, 2.65]}, "by_charge": {"0": {"nearest_atoms_Å": {"Sb": [2.69, 2.69, 2.7, 2.7]}, "guest_off_its_site_Å": 0.05, "largest_move_of_a_host_atom_Å": 0.07, "the_cell's_moment_μB": 2, "moment_on_the_guest_μB": 2.33, "highest_filled_orbital": {"eV": -0.22, "percent_on_the_guest": 3}, "lowest_empty_orbital": {"eV": 1.23, "percent_on_the_guest": 45}}, "-1": {"nearest_atoms_Å": {"Sb": [2.73, 2.73, 2.74, 2.74]}, "guest_off_its_site_Å": 0.16, "largest_move_of_a_host_atom_Å": 0.19, "the_cell's_moment_μB": 3, "moment_on_the_guest_μB": 2.78, "highest_filled_orbital": {"eV": -0.13, "percent_on_the_guest": 3}, "lowest_empty_orbital": {"eV": 1.83, "percent_on_the_guest": 3}}}}}, "structure": {"host": {"relaxed_in": "r²SCAN+rVV10", "relaxed_by": "our DFT code", "cell": {"a": 4.338, "c": 6.129}, "sites": [["Ga", "1a", 0, 0, 0], ["Al", "1c", 0.5, 0.5, 0.5], ["Sb", "2g", 0, 0.5, 0.2487]], "starting_structure": "an ordered model of a disordered alloy, made by putting other elements into a structure from the Materials Project or the Crystallography Open Database and relaxing it with the learned potential PET-OMat"}, "defect_in_r²SCAN+rVV10": {"supercell_vectors_Å": [[-4.338, -8.677, -6.129], [4.338, -8.677, 6.129], [-8.677, 4.338, 6.129]], "the_16_nearest_atoms_from_the_guest_by_charge_Å": {"0": [["Sb", -0.01, 2.19, 1.52], ["Sb", -2.16, -0.01, -1.56], ["Sb", 2.15, -0.01, -1.58], ["Sb", -0.02, -2.2, 1.51], ["Ga", 2.17, 2.18, 3.03], ["Ga", 2.16, -2.19, 3.03], ["Al", 4.32, -0.01, -0.04], ["Ga", -2.18, 2.18, 3.04], ["Ga", -2.19, -2.19, 3.04], ["Al", 0.0, 4.34, -0.05], ["Al", -4.35, -0.01, -0.04], ["Al", 0.0, -4.36, -0.05], ["Ga", -2.17, 2.16, -3.1], ["Ga", 2.17, 2.16, -3.11], ["Ga", 2.16, -2.18, -3.11], ["Ga", -2.18, -2.17, -3.11]], "-1": [["Sb", -2.28, 0.0, -1.4], ["Sb", 0.03, 2.1, 1.65], ["Sb", 2.29, -0.01, -1.38], ["Sb", 0.03, -2.11, 1.65], ["Ga", -2.18, 2.16, -2.92], ["Ga", -2.18, -2.16, -2.92], ["Ga", 2.21, 2.14, -2.91], ["Ga", 2.21, -2.16, -2.91], ["Al", -0.01, 4.3, 0.16], ["Al", 0.04, -4.3, 0.16], ["Ga", -2.12, 2.18, 3.19], ["Ga", -2.12, -2.18, 3.19], ["Al", -4.41, -0.01, 0.14], ["Ga", 2.16, 2.19, 3.2], ["Ga", 2.16, -2.19, 3.2], ["Al", 4.44, 0.0, 0.14]]}}}, "notes": {"on all the methods": ["Charges from +2 to −4 were calculated, in a supercell of 48 atoms whose images lie 11.5 Å apart. There, at one mean-value k-point, away from Γ, VASP relaxed 44 defect structures with PBEsol, and then, with r²SCAN+rVV10, the best at each charge that the defect held. A relaxation stops, often at its first step in the second functional, once it is predicted to gain under 4 meV more in the first or 8 meV in the second (16 after its first step), and that gain is counted. One that runs out of steps may have up to 50 meV left. The size correction (after Kumagai and Oba) uses a static permittivity of 13.6. Of the structures in PBEsol, 8 began from random distortions, at charges of 0 and −1. Where PBEsol left other forms near the best there, the lowest few were relaxed in r²SCAN+rVV10 too. That stage found no clearly lower state that is counted.", "Only the nearest neighbours are listed, so longer bonds may be left out.", "Every value leaves out spin–orbit coupling, which in r²SCAN+rVV10 narrows the host's gap by 0.21 eV (28%).", "The host was relaxed with its symmetry kept. On a coarser k-mesh that both codes took, VASP's gap with the supercell's PAW files differs from our DFT code's in HSE06 by +0.032 eV (+2.9%), and in DD-RSH-CAM by +0.132 eV (+11.2%). The conduction-band bottom is set by our DFT code's gap, so depths below it from VASP's cells would change by as much against VASP's own.", "DD-RSH-CAM's share of exact exchange comes from the electronic permittivity in r²SCAN, and wasn't made self-consistent. Fitted to the screening in the random-phase approximation on r²SCAN's bands, its inverse range is 1.15 Å⁻¹.", "The search can still miss a lower structure. In 91 settled defects of a random sample, twelve further random starting structures at each charge that they held lowered the least energy at some Fermi level by over 0.1 eV in 11, in r²SCAN's first supercell. The median of those falls was 0.4 eV (17% of the gap), and the largest 1.9 eV. Counting unstable charges too, 27 of 424 states fell by over 0.1 eV. This record's values include no such further random structures.", "To scale any error here, 0.1 eV is 9.1% of this crystal's gap in HSE06. The tests and other runs of ours that the methods' notes cite mostly used earlier builds of the programs."], "on r²SCAN+rVV10": ["Aligned by the mean electrostatic potential, HSE06's valence-band top lies 0.23 eV below r²SCAN+rVV10's, and its conduction-band bottom 0.13 eV above r²SCAN+rVV10's, whose gap is 0.73 eV with the supercell's settings. Unless it is said below, a deep level stays put while those edges move, so its depth changes by that edge's shift.", "With r²SCAN+rVV10, VASP also relaxed the states that are stable or nearly so in a larger supercell, of 96 atoms whose images lie 15.0 Å apart, and corrected them likewise. That changed their energies by +0.08 eV at 0 and +0.06 eV at −1. In that cell they and the perfect crystal were last relaxed with four k-points in place of one, which by itself changed their energies by up to 0.05 eV. The results include those changes, while the structures are the first cell's. Any other charge takes the change of the nearest one that was repeated. Counting from the valence-band top, the first cell alone gave (0/−1) at 0.99 eV.", "No positive state was found to be stable in the gap (though the crossing (+2/0) lies only 0.47 eV inside the valence band).", "At a charge of 0, with two unpaired electrons and 86% of the atoms' spin on one V, it has 4 Sb at 2.67 Å, where Al had 4 Sb at 2.66 Å. At a charge of −1, with three unpaired electrons and 88% of the atoms' spin on one V, it has 4 Sb at 2.68 Å, where Al had 4 Sb at 2.66 Å.", "These energies put the crystal 4 meV per atom above its competing phases of other formulas, which is within the functional's error, so it is taken as level with them, which narrows the chemical potentials' range or fixes them.", "Where V has a partly filled d or f shell, its levels are less sure, since r²SCAN misplaces such a shell. At a charge of +2 a state with two unpaired electrons lay lowest in PBEsol, but had some of its charge in a band. So the one that was kept, with no unpaired electrons, may be an excited state, and that charge more stable than it seems.", "With the Fermi level at the valence-band top, the formation energy is 6.09 eV at a charge of −3. By these runs that charge is never stable, and in a larger cell the defect may not keep it.", "No formation energy is given at a charge of +2 or −4, where the spin that lay lowest in PBEsol had some of its charge in a band, so that the one that was kept may be an excited state.", "At a charge of −2, where it isn't stable, the last carriers may be the band's own, which only so small a cell holds near the defect. The level (0/−1) lies inside r²SCAN's own conduction band, and would leave the gap if it moved with that edge to HSE06's. The level (0/−1) lies so near the conduction-band bottom that the charge −1 may not be stable.", "The chemical potentials rest on energies at 0 K in r²SCAN+rVV10, by our DFT code, of the elements, the host and any competing phases, each relaxed within its symmetry and searched for lower magnetic states in small cells. Those phases were picked from lists of known and predicted crystals by earlier calculations and learned potentials' estimates, so one may have been missed. Unmeasured cells that seem to be only the host with a little of the guest weren't counted.", "The potentials depend on a compound of which our lists have no measured structure. If it isn't really so stable, the defect would usually cost less."], "on HSE06": ["Our DFT code then relaxed the perfect cell and eight of the defect's structures in HSE06, on the same lattice but without dispersion forces. The perfect cell's atoms moved by up to 0.01 Å, which gained 0.00 eV, and the defect's structures were given the same moves beforehand. The valence-band top and the gap of 1.09 eV are HSE06's by our DFT code for the crystal's own cell, whose atoms were relaxed likewise, but on a k-mesh and with its symmetry kept. That hardly changed the gap.", "At each structure's end our DFT code searched for a lower electronic state, with the net spin free. The atoms were held in that search, so it can miss a state that is lower only once they have moved. At a charge of +2 it found a state 0.59 eV lower, with a net moment of 2.0 μB, which isn't counted, since a carrier is in a band or a wide orbital there, which gains too much by exchange with itself in so small a cell. At a charge of −4 it found a state 1.12 eV lower, with a net moment of 2.0 μB, which isn't counted, since a carrier is in a band or a wide orbital there, which gains too much by exchange with itself in so small a cell.", "With r²SCAN+rVV10, VASP also relaxed the states that are stable or nearly so in a larger supercell, of 96 atoms whose images lie 15.0 Å apart, and corrected them likewise. That changed their energies by +0.08 eV at 0 and +0.06 eV at −1. In that cell they and the perfect crystal were last relaxed with four k-points in place of one, which by itself changed their energies by up to 0.05 eV. HSE06 wasn't run in that cell, and its energies at those charges are given the same changes. Any other charge takes the change of the nearest one that was repeated.", "As the Fermi level rises through the gap, the defect's charge goes from 0 to −1. (0/−1) lies 0.74 eV above the valence-band top and 0.35 eV below the conduction-band bottom. No positive state was found to be stable in the gap.", "Counting from the valence-band top, the study from r²SCAN+rVV10's energies, in the same gap, has (0/−1) at 0.98 eV.", "At a charge of 0, with two unpaired electrons and 89% of the atoms' spin on one V, it has 4 Sb at 2.68 Å, where Al had 4 Sb at 2.66 Å. At a charge of −1, with three unpaired electrons and 89% of the atoms' spin on one V, it has 4 Sb at 2.70 Å, where Al had 4 Sb at 2.66 Å.", "The defect's own relaxation in HSE06 gained 0.01 eV at +2, 0.01 eV at 0, 0.02 eV at −1, 0.02 eV at −2, 0.02 eV at −3 and 0.04 eV at −4.", "At a charge of −1 the defect can capture a hole from the valence-band top, which frees 0.74 eV. The atoms then move, by 3.6 amu^½ Å in mass-weighted distance, and give 0.15 eV to phonons, so the emission peaks at 0.59 eV. By the forces that set off that motion, the phonons' mean energy is 18 meV, and so the Huang–Rhys factor is 8.3. That makes the band 0.12 eV wide at half its height in the cold, and 0.21 eV at 300 K. The two states' parabolas cross 0.59 eV up, which is the classical barrier to capture without light. Any error in HSE06's gap passes into these energies. Stiff modes rule the phonons' mean energy, so the Huang–Rhys factor is a lower bound. This isn't the light of a transition within V's own d or f shells, which wasn't calculated. This hybrid's light, as it's calculated here, wasn't checked against measurement.", "Where V has a partly filled d or f shell, its levels are less sure, since its starting structures and spins come from semilocal functionals, and a hybrid too can misplace such a shell."], "on DD-RSH-CAM": ["Our DFT code then relaxed the perfect cell and eight of the defect's structures in DD-RSH-CAM, on the same lattice but without dispersion forces. The perfect cell's atoms moved by up to 0.02 Å, which gained 0.02 eV, and the defect's structures were given the same moves beforehand. The valence-band top and the gap of 1.16 eV are DD-RSH-CAM's by our DFT code for the crystal's own cell, whose atoms were relaxed likewise, but on a k-mesh and with its symmetry kept. That narrowed the gap by 0.01 eV. DD-RSH-CAM's share of exact exchange falls from 100% at short range to 8% at long range, which is the inverse of the crystal's electronic permittivity, and is half way between at 0.4 Å.", "At each structure's end our DFT code searched for a lower electronic state, with the net spin free. The atoms were held in that search, so it can miss a state that is lower only once they have moved. At a charge of +2 it found a state 1.59 eV lower, with a net moment of 2.0 μB, which isn't counted, since a carrier is in a band or a wide orbital there, which gains too much by exchange with itself in so small a cell.", "With r²SCAN+rVV10, VASP also relaxed the states that are stable or nearly so in a larger supercell, of 96 atoms whose images lie 15.0 Å apart, and corrected them likewise. That changed their energies by +0.08 eV at 0 and +0.06 eV at −1. In that cell they and the perfect crystal were last relaxed with four k-points in place of one, which by itself changed their energies by up to 0.05 eV. DD-RSH-CAM wasn't run in that cell, and its energies at those charges are given the same changes. Any other charge takes the change of the nearest one that was repeated.", "As the Fermi level rises through the gap, the defect's charge goes from 0 to −1. (0/−1) lies 0.51 eV above the valence-band top and 0.65 eV below the conduction-band bottom. No positive state was found to be stable in the gap.", "Counting from the valence-band top, the study from r²SCAN+rVV10's energies, in HSE06's gap of 1.1 eV, has (0/−1) at 0.98 eV. That puts (0/−1) 0.12 eV below HSE06's conduction-band bottom.", "At a charge of 0, with two unpaired electrons and 88% of the atoms' spin on one V, it has 4 Sb at 2.69 Å, where Al had 4 Sb at 2.65 Å. At a charge of −1, with three unpaired electrons and 92% of the atoms' spin on one V, it has 4 Sb at 2.73 Å, where Al had 4 Sb at 2.65 Å.", "In DD-RSH-CAM some of the charge is in a band at a charge of −3 and −4, so those are left out.", "The defect's own relaxation in DD-RSH-CAM gained 0.06 eV at +2, 0.02 eV at 0, 0.07 eV at −1 and 0.17 eV at −2.", "At a charge of 0 the defect can capture an electron from the conduction-band bottom, which frees 0.65 eV. The atoms then move, by 3.9 amu^½ Å in mass-weighted distance, and give 0.16 eV to phonons, so the emission peaks at 0.49 eV. By the forces that set off that motion, the phonons' mean energy is 19 meV, and so the Huang–Rhys factor is 8.6. That makes the band 0.13 eV wide at half its height in the cold, and 0.22 eV at 300 K. The two states' parabolas cross 0.37 eV up, which is the classical barrier to capture without light. Any error in DD-RSH-CAM's gap passes into these energies. Stiff modes rule the phonons' mean energy, so the Huang–Rhys factor is a lower bound. This isn't the light of a transition within V's own d or f shells, which wasn't calculated. This hybrid's light, as it's calculated here, wasn't checked against measurement. This capture's relaxation rests on one k-point in the first supercell, and has no usable check on more. ", "Where V has a partly filled d or f shell, its levels are less sure, since its starting structures and spins come from semilocal functionals, and a hybrid too can misplace such a shell."]}, "run_times": ["HSE06 single point, with a search for lower states, in our DFT code, 2 runs (48 atoms): 156 to 273 s each on 8 vCPUs (AMD EPYC).", "HSE06 relaxation, with a search for lower states, in our DFT code, 9 runs (48 atoms): 389 to 2,800 s each on 8 vCPUs (AMD EPYC, Intel Xeon).", "HSE06 band edges of the host in our DFT code, 2 runs (4 atoms): 12 to 14 s each on 16 vCPUs (Intel Xeon).", "HSE06 relaxation of the host's own cell in our DFT code (4 atoms): 20 s on 8 vCPUs (Intel Xeon).", "DD-RSH-CAM single point, with a search for lower states, in our DFT code, 2 runs (48 atoms): 342 to 747 s each on 8 vCPUs (AMD EPYC, Intel Xeon).", "DD-RSH-CAM relaxation, with a search for lower states, in our DFT code, 10 runs (48 atoms): 171 to 3,072 s each on 8 vCPUs (AMD EPYC, Intel Xeon).", "DD-RSH-CAM band edges of the host in our DFT code, 2 runs (4 atoms): 16 to 21 s each on 16 vCPUs (Intel Xeon).", "DD-RSH-CAM relaxation of the host's own cell in our DFT code (4 atoms): 11 s on 8 vCPUs (AMD EPYC).", "HSE06 single point of a reference in our DFT code, 2 runs (1 atoms): 7 to 14 s each on 8 vCPUs (AMD EPYC).", "r²SCAN+rVV10 single point, with a search for lower states, in our DFT code, 3 runs (48 atoms): 76 to 112 s each on 8 vCPUs (AMD EPYC, Intel Xeon).", "r²SCAN+rVV10 single point of a reference in our DFT code, 2 runs (1 atoms): 3 to 4 s each on 8 vCPUs (AMD EPYC)."]}